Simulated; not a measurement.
{"fragment": "SiF3CH3", "formula": "SiCH3F3", "face": "hexagonal MoSi₂(10-11)", "about": "Part of a network of reactions for the thermal atomic layer deposition of MoSi2 on itself. The slab was cut from the crystal at rev-vdW-DF2's lattice (a = 4.612, c = 6.600 Å), and is 6.8 Å thick, with its lowest 45% of atoms held and Si outermost. In rev-vdW-DF2 it had the lowest surface energy, by only 0.7%, of 24 endings of 6 low-index faces that aren't polar, each in its smallest cell, at chemical potentials midway between those of the film's equilibria with its two neighbouring solids. In rev-vdW-DF2's tests of this slab with Cl, CO and an adatom, a finer k-mesh than the energies' moved an energy of adsorption by up to 0.02 eV (1.5%), a wider cell (where the site was the same) by 0.02 eV (1.3%), and more held layers by 0.03 eV (2.0%), where the percentages are of those energies' mean size. The solid MoSi2 of a cycle's reactions is the usual form, against which this one's static energy is +0.028 eV an atom in rev-vdW-DF2. The film is taken to be this form of the crystal, though it may grow in another, or be amorphous.", "method": "Plane-wave PAW DFT. rev-vdW-DF2 made the structures and vibrations, from starts that learned potentials proposed, and r²SCAN+rVV10, optB88-vdW and RPBE are single points on those structures. optB88-vdW is close kin to rev-vdW-DF2, so their agreement shows little, and RPBE has no dispersion, so it binds large fragments too weakly. A star marks what is adsorbed. Each fragment is alone in its cell on a clean face, where a film that grows is crowded and rough. Energies are electronic, with no zero-point energy unless they say so. The slab is Mo18Si42, with its lowest 27 atoms held, in a cell of 1.07 nm² by 25 Å, with a dipole correction. Its k-mesh is 2×2 shifted for structures and 3×3 for energies, which are extrapolated from a Gaussian smearing of 0.2 eV. Each energy had a search for lower electronic states. rev-vdW-DF2's also tested for a magnet, and the other methods have spin only where it found one. Free molecules and solids were relaxed in rev-vdW-DF2 too, in cells and meshes of their own, and each method has one cutoff for them and the slab. Atoms count as bonded within 1.22 times the sum of their covalent radii plus 0.1 Å, and hollows of different stacking aren't told apart. Wavenumbers are with the slab held still, so by the reduced mass the stretch of a bond to one of its atoms is too low, by up to about half where that atom is much the lighter.", "search": "The learned potential PET-MAD relaxed 112 starts, which were made by bringing the free molecule down onto the face, so a form that lies behind a barrier isn't among them. It then tried 96 changes to the lowest. Another learned potential relaxed 144 more starts. DFT relaxed 5 of the proposed structures.", "known_errors": ["Against 9 binding energies of H, O and small molecules on Ru, Rh and Ir, derived from measurements, the mean absolute error was 0.33 eV (29% of the mean size) in rev-vdW-DF2, 0.49 (43%) in r²SCAN+rVV10, 0.33 (29%) in optB88-vdW and 0.29 (25%) in RPBE. In rev-vdW-DF2, all of them were too strong. RPBE's error is mostly that of NH₃ and two alkanes, which it binds too weakly or not at all. In rev-vdW-DF2, 7 differences between them of over 0.2 eV (0.61 on average) were 25% off, and 100% had the right sign. So rev-vdW-DF2 missed our pass mark (0.2 eV and 25%, with differences under 50% off and 85% right in sign). Trends between faces are barely tested. No measured case had a halogen, a precursor or a large ligand, or was on Mo or a compound.", "A random 75 early fragments were searched again, about three times as hard and from another seed. In rev-vdW-DF2 that found a state over 0.1 eV lower (3% of a mean formation energy) in 6 of them, by at most 0.8 eV. The larger ones among them had had about 50 to 65 starts on PET-MAD, where later ones have 112."], "adsorption_energy_eV": {"reaction": "SiF3CH3(g) → SiF3CH3*", "rev-vdW-DF2": -0.31, "r²SCAN+rVV10": -0.34, "optB88-vdW": -0.4, "RPBE": 0.09, "range": "0.49 eV, 172% of their mean size (0.09 eV without RPBE)", "signs": "differ, but only by RPBE's"}, "formation_energy_eV": {"reaction": "CH4(g) + SiH4(g) + 3 HF(g) → SiF3CH3* + 4 H2(g)", "rev-vdW-DF2": -4.18, "r²SCAN+rVV10": -4.46, "optB88-vdW": -4.43, "RPBE": -3.28, "range": "1.18 eV, 29% of their mean size (0.28 eV without RPBE)", "signs": "agree"}, "desorption": {"about": "Whole, by detailed balance with an ideal gas, assuming that every collision sticks with no barrier, on 15 sites a nm². It may react sooner. The adsorbate's atoms vibrate harmonically on a rigid slab, with imaginary modes and those under 50 cm⁻¹ raised to that, which understates the entropy of what is loosely bound.", "°C": [200, 300, 400], "rev-vdW-DF2_zero_point_change_on_adsorbing_eV": 0.01, "free_energy_of_adsorption_at_10_Pa_eV": {"rev-vdW-DF2": [0.82, 1.04, 1.26], "r²SCAN+rVV10": [0.79, 1.01, 1.23], "optB88-vdW": [0.73, 0.95, 1.17]}, "log10_rate_constant_per_s": {"rev-vdW-DF2": [12.7, 13.0, 13.3], "r²SCAN+rVV10": [12.3, 12.8, 13.0], "optB88-vdW": [11.7, 12.3, 12.6], "range": [1.0, 0.7, 0.7]}, "unbound_at_this_structure_or_too_weakly_bound_for_a_rate_in": ["RPBE"]}, "in_rev-vdW-DF2": {"bonded": "no bond to the slab", "bonds_to_the_slab_Å": "none, and the nearest contact is 3.25 Å", "own_bonds_Å": {"C1–H2": 1.1, "C1–H3": 1.1, "C1–H4": 1.1, "C1–Si5": 1.83, "Si5–F6": 1.59, "Si5–F7": 1.59, "Si5–F8": 1.6}, "bader_charge_e": -0.06, "bader_charges_e": {"C1": -0.78, "H2": 0.04, "H3": 0.04, "H4": 0.04, "Si5": 3.17, "F6": -0.86, "F7": -0.84, "F8": -0.86}, "work_function_eV": {"clean": 5.07, "with_it": 5.01}, "largest_move_of_a_slab_atom_Å": 0.01, "wavenumbers_cm-1": "14i 12 30 37 41 54 138 212 213 308 314 363 669 770 771 861 918 937 1262 1399 1401 2954 3030 3037", "poses_and_their_eV_above_it_on_the_structures_mesh": [["no bond to the slab", 0.0], ["no bond to the slab", 0.02]], "structure_Å": "C1 0.00 0.00 3.42; H2 0.41 0.84 4.00; H3 -0.23 0.36 2.41; H4 -0.93 -0.33 3.89; Si5 1.21 -1.37 3.34; F6 0.66 -2.63 2.52; F7 1.60 -1.91 4.79; F8 2.57 -0.93 2.64"}, "run_times": ["a search for a fragment's poses with the learned potential PET-MAD (68 atoms): 772 s on 16 vCPUs (Intel Xeon).", "relaxations with a learned potential, and not DFT (68 atoms): 22 s on one shared H100.", "rev-vdW-DF2 relaxation of a slab, 6 runs (60 to 68 atoms): 35 to 270 s each on 16 vCPUs (AMD EPYC, Intel Xeon).", "rev-vdW-DF2 single point on a slab, with a search for lower electronic states, 3 runs (60 to 68 atoms): 21 to 295 s each on 16 vCPUs (AMD EPYC, Intel Xeon).", "r²SCAN+rVV10 single point on a slab, with a search for lower electronic states, 2 runs (60 to 68 atoms): 76 to 94 s each on 16 vCPUs (AMD EPYC, Intel Xeon).", "optB88-vdW single point on a slab, with a search for lower electronic states, 2 runs (60 to 68 atoms): 38 to 50 s each on 16 vCPUs (Intel Xeon).", "RPBE single point on a slab, with a search for lower electronic states, 2 runs (60 to 68 atoms): 33 to 88 s each on 16 vCPUs (Intel Xeon).", "rev-vdW-DF2 force constants of an adsorbate by finite differences in the DFT code, 2 runs (68 atoms): 149 to 245 s each on 16 vCPUs (AMD EPYC)."]}